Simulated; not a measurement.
{"formula": "MgCo3P8O24", "space_group": "C2", "property": "altermagnetism and spin splitting", "method": {"name": "r²SCAN+U (U = 2.3 eV on Co)", "program": "dft", "known_error": "Its classing of a given order agreed with a second analysis for all 137 antiferromagnets in our tests, so it is as sure as the calculated order and structure."}, "notes": ["The remaining notes are on the crystal's structure and ground state.", "In our tests on oxides, the gap in r²SCAN with a U missed measured ones by 0.5 eV on average, and was about as often too wide as too narrow.", "r²SCAN+U can choose the wrong magnetic order, or give one to a crystal that really has none."], "values": {"is_altermagnet": false, "largest_spin_moment_within_a_sphere_μB": 2.64}, "structure": {"cell": {"a": 11.792, "b": 8.285, "c": 10.01, "beta": 119.03}, "sites": [["Mg", "2a", 0, 0.0053, 0], ["Co", "2b", 0, 0.8988, 0.5], ["Co", "4c", 0.2494, 0.203, 0.2497], ["P", "4c", 0.0089, 0.6919, 0.2272], ["P", "4c", 0.0099, 0.2155, 0.7281], ["P", "4c", 0.1963, 0.4629, 0.4457], ["P", "4c", 0.1976, 0.4446, 0.9469], ["O", "4c", 0.0288, 0.834, 0.1539], ["O", "4c", 0.0312, 0.0748, 0.6544], ["O", "4c", 0.0462, 0.193, 0.1659], ["O", "4c", 0.0476, 0.7113, 0.6666], ["O", "4c", 0.0757, 0.346, 0.3997], ["O", "4c", 0.0773, 0.5623, 0.9013], ["O", "4c", 0.1438, 0.5989, 0.316], ["O", "4c", 0.1447, 0.309, 0.8171], ["O", "4c", 0.1993, 0.0329, 0.0716], ["O", "4c", 0.2016, 0.8726, 0.5733], ["O", "4c", 0.2332, 0.3763, 0.0979], ["O", "4c", 0.233, 0.5307, 0.5971]], "relaxed_in": "r²SCAN+U (U = 2.3 eV on Co)", "starting_structure": "a guess, made by putting other elements into another crystal's structure, and relaxing or resizing it with learned potentials"}, "ground_state": {"method": "r²SCAN+U", "program": "dft", "energy_above_hull_meV_per_atom": 0, "magnetic_order": "antiferromagnetic"}, "notes_on_the_results": {"notes": ["In the calculated order, spins are parallel out to 3.23 Å, and opposed in all of the Co1–Co2 pairs at 5.33 Å and in none of the Co2–Co2 pairs at 5.57 Å. An element's sites are numbered as they come in the structure. The real crystal's pattern can be another.", "It isn't an altermagnet, since a translation takes one spin's atoms to the other's, which makes the two spins' bands the same at every k-point. None of the orders that were searched is one."]}}